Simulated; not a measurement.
{"formula": "MnRh3S4", "space_group": "P-43m", "property": "magnetic ordering temperature, exchange couplings and magnons", "method": {"name": "r²SCAN linear response, with a classical Monte Carlo", "program": "The DFT code and UppASD 6.0.2"}, "notes": ["The spins are turned slightly, with all the electrons free to relax, and the energy is mapped on E = −Σ J e·e over pairs of unit vectors, so a positive J favours parallel spins.", "The model leaves out anisotropy, which can hold a collinear order against a small gain.", "The Curie–Weiss temperature is much rougher than an ordering temperature, and can have the wrong sign where couplings compete.", "A coupling's neighbours are the number of such pairs that an atom of its first site has, on average.", "The remaining notes are on the crystal's structure and ground state.", "Without a U, r²SCAN can turn an insulating sulfide or selenide with moments into a metal, as r²SCAN did GaV₄S₈ in our tests, though most such metals had no gap in HSE06 either.", "r²SCAN can give a metal moments that are too large, or that the real one lacks, and can choose the wrong order."], "caution": "Some of these results are doubtful; see the notes after them.", "values": {"neel_temperature_K": null, "mean_field_temperature_K": null, "curie_weiss_temperature_K": -89, "model_keeps_the_order": false, "magnon_bandwidth_meV": null, "mean_spins_with_what_they_induce_μB": {"Mn": 1.56}, "chief_couplings": [{"pair": "Mn–Mn", "distance_Å": 5.39, "neighbours": 2, "spins": "parallel", "J_meV": -15.6}, {"pair": "Mn–Mn", "distance_Å": 5.39, "neighbours": 4, "spins": "opposed", "J_meV": 0.8}, {"pair": "Mn–Mn", "distance_Å": 7.62, "neighbours": 8, "spins": "opposed", "J_meV": -4.5}, {"pair": "Mn–Mn", "distance_Å": 7.62, "neighbours": 4, "spins": "parallel", "J_meV": -3.2}, {"pair": "Mn–Mn", "distance_Å": 9.33, "neighbours": 8, "spins": "parallel", "J_meV": 1.5}, {"pair": "Mn–Mn", "distance_Å": 10.77, "neighbours": 6, "spins": "parallel", "J_meV": 4.0}, {"pair": "Mn–Mn", "distance_Å": 12.04, "neighbours": 8, "spins": "opposed", "J_meV": 1.1}, {"pair": "Mn–Mn", "distance_Å": 12.04, "neighbours": 16, "spins": "half opposed", "J_meV": 0.6}, {"pair": "Mn–Mn", "distance_Å": 13.19, "neighbours": 16, "spins": "opposed", "J_meV": 0.2}, {"pair": "Mn–Mn", "distance_Å": 13.19, "neighbours": 8, "spins": "parallel", "J_meV": -0.14}]}, "structure": {"cell": {"a": 5.385}, "sites": [["Mn", "1a", 0, 0, 0], ["Rh", "3d", 0.5, 0, 0], ["S", "4e", 0.2362, 0.2362, 0.2362]], "relaxed_in": "r²SCAN", "starting_structure": "a calculated one from the Alexandria database"}, "ground_state": {"method": "r²SCAN", "program": "dft", "energy_above_hull_meV_per_atom": 284, "magnetic_order": "antiferromagnetic", "kind_of_order_is_decided_in_this_method": false}, "notes_on_the_results": {"notes": ["With all its spins parallel, the crystal lies 6.3 meV per spin above this order in r²SCAN, which is far less than in the model. So its spins don't follow the model, and none of these values can be relied on.", "In this calculation it is a metal. The moment on Rh (0.27 μB) counts as induced, and not as a spin. Induced moments are by Hirshfeld's partitioning.", "All of one atom's couplings add up to: Mn +14.6 meV. In such a sum each counts as positive where it favours this order. The model fades them out between 12 and 24 Å, and each sum is of the faded ones, though the chief couplings are given whole. Pairs that the crystal's symmetry relates have different couplings in this order, which no Heisenberg model on a rigid lattice would give. One cause may be that the order strains the cell, so that the pairs' lengths differ from those listed by up to 0.05 Å. The couplings are therefore averaged, and then add up to: Mn +58.0 meV. In the model, parallel spins lie 40 meV per spin above this order, with the structure held.", "In the model this order is stable against every small turn, so no spiral, canting or other order lies lower. That is for the averaged couplings. With those that were calculated, a small turn lowers this order's energy markedly, so a canted state or another order may lie lower.", "In a classical Monte Carlo (UppASD) it orders at 177 K, against 224 K in mean field. Couplings that oppose this order cancel 41% of those that favour it. The Monte Carlo's figure is sensitive to errors in that share.", "Magnons, by UppASD's linear spin-wave theory without anisotropy: their band is 110 meV wide, and long waves travel at 55 km/s. The higher magnons would be broadened by the electrons' spin flips.", "Since the couplings that were calculated leave this order far from stable, neither its ordering temperatures nor its magnons count as values.", "The response is on a k-mesh of 441 points, with a smearing of 0.1 eV.", "A metal's distant couplings converge slowly. In our test on 142 metals of up to 16 atoms, by the force theorem, a k-mesh 1.5 times as fine, with the couplings faded out by 36 Å, changed the mean-field temperature by a median 1%. It changed those stiffnesses and magnon speeds that we would give as values by a median 3%, and one in ten by over 14%, and it reversed the order's stability against small turns in 9 of the metals.", "The remaining notes are on the crystal's structure and ground state.", "The magnetic order is undecided, since the lowest states are too close to rank with confidence.", "In its magnetic order, a distortion strains the crystal by up to 0.5%, which is averaged out in the structure that is given."]}, "run_times": {"this_property": ["r²SCAN single point (16 atoms, 48 k-points, spin-polarised, light settings): 31 s on 4 vCPUs (Intel Xeon).", "r²SCAN single point with exchange couplings (16 atoms, 441 k-points, spin-polarised): 9.4 min on 16 vCPUs (Intel Xeon).", "UppASD, classical Heisenberg Monte Carlo temperature scan with the model's ground state and spin waves (2 spins and 364 couplings per cell, supercells of some thousands of spins): 4.5 min on 2 vCPUs (AMD EPYC).", "Together these used 2.7 vCPU-hours."]}}